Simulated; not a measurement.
{"formula": "Ti2IrSe6", "space_group": "C2/m", "property": "Bader charges", "method": {"name": "r²SCAN+rVV10, with Bader's analysis of the density", "program": "our DFT code", "known_error": "In our tests on over 100 crystals, our DFT code's and VASP's mean charges of an element differed by 0.01 e in the median, and by about 0.3 e at most, in perchlorates, where our DFT code's match a calculation with all the electrons."}, "notes": ["Sites are numbered by element in the order of the structure's list, and are given only where an element's atoms differ by 0.05 e or more.", "A Bader charge is not an oxidation state: in a salt it's usually smaller, and in an alloy it also counts how the atoms share the space.", "Our own script averages the atoms' charges, and gives any maximum of the density on a bond between two like atoms of a non-metal or metalloid to those atoms.", "Electrons between the atoms, as in an electride, count as an atom's unless the density has a maximum there.", "The values leave out spin–orbit coupling."], "structure": {"cell": {"a": 15.949, "b": 3.555, "c": 7.394, "beta": 111.23}, "sites": [["Ti", "4i", 0.344, 0, 0.6884], ["Ir", "2a", 0, 0, 0], ["Se", "4i", 0.1683, 0, 0.0805], ["Se", "4i", 0.1666, 0, 0.5681], ["Se", "4i", 0.4933, 0, 0.2346]], "relaxed_in": "r²SCAN+rVV10", "starting_structure": "a calculated one from the Alexandria database"}, "values": {"mean_charges_e": {"Ti": 1.68, "Ir": 0.14, "Se": -0.58}, "charges_of_unlike_sites_e": {"Se1": -0.58, "Se2": -0.82, "Se3": -0.35}, "mean_basin_volumes_Å3": {"Ti": 9.4, "Ir": 16.9, "Se": 26.6}}, "ground_state": {"method": "r²SCAN+rVV10", "program": "our DFT code", "energy_above_hull_meV_per_atom": 36, "magnetic_order": "none"}, "run_times": {"this_property": ["Our DFT code, r²SCAN+rVV10 single point with Bader charges (9 atoms, 525 k-points): 19 s on 16 vCPUs (AMD EPYC)."]}}